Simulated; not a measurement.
{"material": "amorphous As₂S₃", "nominal_atomic_percent": {"As": 40.0, "S": 60.0}, "how_its_cells_were_made": "A learned potential (a NEP) cooled 6 melts of about 100 atoms (starting temperature 1200 K) at 0.7 K/ps, under 0.3 GPa, and another, PET-MAD, annealed them. VASP, in r²SCAN+rVV10 without spin, then relaxed each glass's atoms and volume at 0 K. The melts were cooled under a load, which was chosen to bring six trial glasses near their measured densities. So fast a quench leaves more disorder than a real glass has, and the composition may really crystallise or unmix.", "cell": "Number 6 of 6. One cell's values scatter about the glass's.", "atoms_in_the_cell": {"As": 40, "S": 60}, "structure": {"method": "A learned potential's quench, last relaxed in r²SCAN+rVV10 by our DFT code.", "cubic_cell_side_angstrom": 13.884, "positions_angstrom": {"As": [[9.59, 3.47, 9.8], [12.23, 6.95, 12.54], [9.17, 11.82, 1.5], [4.81, 3.08, 8.72], [0.14, 6.44, 9.84], [5.59, 6.23, 12.88], [8.46, 5.91, 0.75], [11.82, 5.3, 7.29], [0.3, 1.51, 7.67], [6.49, 0.09, 3.1], [1.62, 12.65, 0.23], [1.91, 9.36, 1.8], [11.98, 4.92, 4.12], [4.59, 5.83, 7.14], [7.15, 11.69, 10.54], [9.73, 12.73, 12.32], [13.27, 2.81, 1.6], [12.76, 12.34, 6.26], [2.0, 8.12, 5.22], [8.05, 2.66, 12.48], [9.04, 9.15, 9.3], [5.01, 9.61, 12.59], [1.92, 3.29, 13.6], [7.61, 5.03, 2.96], [12.85, 11.37, 12.78], [9.94, 2.85, 1.91], [3.83, 7.49, 10.3], [4.83, 1.2, 13.37], [12.95, 2.27, 10.3], [10.44, 12.37, 8.88], [13.38, 9.82, 3.87], [5.04, 6.96, 3.97], [7.7, 10.07, 6.13], [6.12, 10.33, 3.11], [5.02, 8.03, 0.65], [3.03, 13.61, 8.68], [3.9, 12.77, 10.95], [5.2, 11.49, 7.5], [11.25, 7.59, 2.14], [6.91, 2.41, 5.89]], "S": [[8.37, 0.66, 5.86], [13.23, 10.13, 6.12], [10.95, 6.41, 5.49], [6.3, 6.11, 5.67], [5.99, 5.04, 8.77], [12.53, 12.8, 4.03], [3.67, 5.74, 11.72], [11.0, 10.29, 9.57], [3.17, 11.04, 0.96], [10.04, 7.61, 12.01], [5.46, 10.54, 9.58], [5.82, 2.85, 12.13], [13.06, 7.09, 7.88], [3.58, 2.39, 0.97], [6.27, 1.55, 7.88], [0.84, 13.67, 9.14], [7.02, 11.12, 1.19], [3.02, 9.14, 11.59], [0.13, 7.64, 3.99], [3.8, 3.72, 6.77], [0.71, 3.3, 9.02], [9.22, 7.99, 1.26], [8.66, 0.44, 3.87], [5.42, 5.29, 2.44], [2.89, 9.69, 3.86], [8.89, 8.41, 7.15], [11.88, 13.33, 12.07], [10.42, 4.76, 0.71], [5.43, 9.52, 6.43], [3.15, 0.88, 11.88], [0.21, 1.84, 3.51], [0.96, 4.42, 1.47], [7.92, 9.22, 4.06], [5.4, 1.56, 4.37], [2.06, 7.19, 8.92], [2.88, 7.5, 0.98], [10.53, 12.17, 6.59], [10.02, 10.79, 13.52], [8.17, 12.27, 8.58], [9.02, 13.8, 0.34], [7.67, 3.05, 1.86], [0.25, 1.72, 13.69], [11.54, 3.92, 10.94], [5.89, 12.22, 4.39], [12.34, 0.96, 4.18], [2.96, 11.62, 7.55], [13.2, 4.14, 5.87], [13.5, 11.91, 1.03], [6.44, 8.01, 11.7], [10.16, 3.53, 4.08], [11.19, 9.54, 3.27], [8.32, 4.59, 11.32], [12.6, 8.34, 0.41], [8.92, 1.47, 10.67], [1.06, 11.94, 12.05], [13.46, 8.22, 11.16], [9.88, 7.13, 10.01], [12.01, 1.51, 8.34], [5.99, 13.64, 10.76], [3.0, 6.15, 4.57]]}}, "density": {"method": "The volume that VASP's r²SCAN+rVV10 gave after the learned potential's quench.", "known_error": "It was about 4% under the measured density in 32 chalcogenide glasses and films.", "g_per_cm3": 3.05}, "thermal_conductivity": {"method": "Calculated by the harmonic theory of Allen and Feldman, in r²SCAN+rVV10 without spin, by our plane-wave PAW DFT code. That relaxed the cell's atoms again at its volume, to 0.003 eV/Å, and found its force constants by perturbation theory, at 300 eV and Γ. They were interpolated to 4×4×4 wavevectors, with the long-ranged forces of the Born charges. A mode's diffusivity sums its couplings to the others by the heat flux, and we gave that sum's delta function a Gaussian's standard deviation of 0.55 meV, which is four spacings of the lower half of the modes. The modes have Bose–Einstein statistics, and the structure is frozen at every temperature. Anharmonicity, the long free paths of sound waves, any electrons' heat and a film's interfaces are left out.", "known_error": "It usually reads low, and it failed its check on changes. For about 35 chalcogenide glasses and films at room temperature, it gave a median of about 0.75 of the measured value, and 0.6 to 1.15 for eight in ten. Most bulk selenides read about 0.7, as did Ge₂Sb₂Te₅, the best-measured film, while one laboratory's films and two Te-rich glasses mostly read high. It followed the changes among bulk Ge–Ga–Se glasses, but among like tellurides it did worse than assuming none. Other temperatures are unchecked, and many such glasses soften or crystallise below 600 K.", "cautions": ["Some of these results are doubtful; see the notes after them."], "at_300_k_w_per_m_k": 0.207, "along_x_y_and_z_at_300_k_w_per_m_k": [0.231, 0.176, 0.214], "by_temperature_w_per_m_k": {"100 K": 0.165, "150 K": 0.185, "200 K": 0.197, "250 K": 0.203, "300 K": 0.207, "400 K": 0.211, "500 K": 0.213, "600 K": 0.215}, "notes_on_the_results": {"cautions": ["In this cell, some interpolated modes away from Γ are imaginary, and are left out."]}}, "dielectric_response": {"method": "Perturbation theory in r²SCAN+rVV10 by our DFT code, on one shifted k-point, with the ions' part from the harmonic modes at Γ. One soft mode can dominate that part in a cell.", "known_error": "These weren't checked against measurements, and defect levels in a quenched cell's gap can inflate them. In 99 chalcogenide cells the electronic constant was a median 6% above that of a method in VASP, and the static one 9%.", "electronic_dielectric_constant": 6.13, "static_dielectric_constant": 8.75, "mean_born_charges_e": {"As": 1.88, "S": -1.25}}, "run_times": ["r²SCAN+rVV10 relaxation, perturbation theory with a field and Allen–Feldman sums in our DFT code (100 atoms): 653 s on 16 vCPUs (AMD EPYC)."]}